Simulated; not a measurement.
{"formula": "Ba2LaFeO6", "space_group": "Fm-3m", "property": "magnetocrystalline anisotropy and orbital moments", "method": {"name": "r²SCAN with spin–orbit coupling, in the projected form, by second variation", "program": "dft", "known_error": "On insulators with first-row d³ or high-spin d⁵ ions in our tests, it missed the measured anisotropy by up to 0.35 meV per magnetic atom. On eight of those in the DFT code, second variation missed by up to 0.13 meV, which was half of that crystal's measured value, and gave the wrong sign for one with a tiny anisotropy. r²SCAN has no unique form for spins that can tilt. On 60 random magnets with small cells, in the DFT code but with older PAW data and coarser k-meshes, the spin–orbit part in its multicollinear form, which we trust less, differed from the projected form's by a median of 21%, and had the other sign for 6. In the projected form, second variation came within 10% of self-consistent runs for 56 of the 58 of those that had both."}, "notes": ["In the calculated order, spins are opposed in half of the Fe–Fe pairs at 5.94 Å and in all at 8.41 Å. The real crystal's pattern can be another.", "The anisotropy is for 0 K, and includes the dipolar energy. We haven't tested the orbital moments against measurements.", "The remaining notes are on the crystal's structure and ground state.", "In our tests on oxides, the gap in r²SCAN with a U missed measured ones by 0.5 eV on average, and was about as often too wide as too narrow.", "r²SCAN+U can choose the wrong magnetic order, or give one to a crystal that really has none."], "caution": "Some of these results are doubtful; see the notes after them.", "values": {"anisotropy_constant_MJ_per_m3": -0.036, "anisotropy_energy_meV_per_magnetic_atom": -0.033, "easy_plane_at_right_angles_to": "[1 1 −1]", "direction_is_clear_of_the_known_error": false, "orbital_moments_μB": {"spins along [1 1 −1]": {"O": 0.002}, "spins along [1 −1 0]": {"O": 0.002}}}, "structure": {"cell": {"a": 8.406}, "sites": [["Ba", "8c", 0.25, 0.25, 0.25], ["La", "4a", 0, 0, 0], ["Fe", "4b", 0.5, 0.5, 0.5], ["O", "24e", 0.2767, 0, 0]], "relaxed_in": "r²SCAN+U (U = 2.5 eV on Fe)", "starting_structure": "a calculated one from the Alexandria database"}, "ground_state": {"method": "r²SCAN+U", "program": "dft", "energy_above_hull_meV_per_atom": 39, "magnetic_order": "antiferromagnetic"}, "notes_on_the_results": {"notes": ["Spin–orbit coupling is added to the collinear state by second variation. In r²SCAN the spin moments within atomic spheres are Fe ±2.49, O ±0.03 μB. This calculation leaves out the U, so its moments and gap differ from the ground state's. Without spin–orbit coupling, and on a rough k-mesh, the gap is about 1.5 eV.", "The spins come out lying in the plane at right angles to [1 1 −1]. Along [1 1 −1] they cost 0.0331 meV per magnetic atom more, so K = −0.0357 MJ/m³. K is less than semilocal functionals usually miss by in an insulator, so which direction is easier isn't settled. The order has less symmetry than the crystal, and this is for the domain whose spins are reversed by the shortest step along [110] and kept by that along [011].", "In meV per magnetic atom, the energy along [1 −1 0] less that along [1 1 −1] is made of −0.0154 from spin–orbit coupling in second variation and −0.0177 from the dipolar fields between the atoms (without a sample's shape). Half the change in each element's spin–orbit energy is Ba −0.0146, La −0.0037, Fe +0.0034, O −0.0002. That splits what two elements cause together equally between them, and would add up to the first part if second order were exact.", "Orbital moments are means over a site's atoms, projected on orthogonalised (Löwdin) atomic orbitals, in second variation, and positive where parallel to the atom's spin.", "The dipolar part is summed over the spin density of the run without spin–orbit coupling. It leaves out each atom's field on itself, taking an atom to be all the points that lie nearest to it. With touching spheres as the atoms, it would be −0.0178 meV per magnetic atom, in place of −0.0177.", "In its projected form, r²SCAN sees the spin density only along the direction that is being tested, so a tilt of the spins away from that direction has no exchange field.", "The finest k-mesh has 256 points, with a smearing of 0.05 eV. The directions are compared by their free energies at that smearing. The PAW data and the cutoff, of 594 eV, are the defaults of the DFT code.", "The remaining notes are on the crystal's structure and ground state.", "In rougher runs, whose k-points may differ, another magnetic order has nearly the lowest one's energy, and a gap in r²SCAN+U that is about 0.5 eV narrower."]}, "run_times": {"this_property": ["r²SCAN single point (20 atoms, 32 k-points, spin-polarised): 14 s on 4 vCPUs (Intel Xeon).", "NumPy and SciPy, dipolar sum over the spin density: 9 s on 4 vCPUs (Intel Xeon).", "r²SCAN single point with force-theorem magnetic anisotropy, continued from the converged state, 2 runs (20 atoms, 32 k-points, spin-polarised): 67 s and 2.6 min (256-point k-mesh for the non-self-consistent bands) on 4 vCPUs (Intel Xeon).", "Together these used 17 vCPU-minutes."]}}